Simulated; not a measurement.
{"step": "(EtCp)* → cyclo[C(CHCH3)CHCHCHCH]* + H*", "abbreviations": {"EtCp": "ethylcyclopentadienyl, C7H9"}, "face": "Mo(110)", "about": "Part of a network of reactions for the thermal atomic layer deposition of Mo on itself. The slab was cut from the crystal at rev-vdW-DF2's lattice (a = 3.149 Å), and is 6.7 Å thick, with its lowest 50% of atoms held. In rev-vdW-DF2's tests of this slab with Cl, CO and an adatom, a finer k-mesh than the energies' moved an energy of adsorption by up to 0.03 eV (1.5%), a wider cell (where the site was the same) by 0.02 eV (0.8%), and more held layers by 0.02 eV (0.9%), where the percentages are of those energies' mean size. ", "method": "Plane-wave PAW DFT in our DFT code. rev-vdW-DF2 made the structures and vibrations, from starts that learned potentials proposed, and r²SCAN+rVV10, optB88-vdW and RPBE are single points on those structures. optB88-vdW is close kin to rev-vdW-DF2, so their agreement shows little, and RPBE has no dispersion, so it binds large fragments too weakly. A star marks what is adsorbed. Each fragment is alone in its cell on a clean face, where a film that grows is crowded and rough. Energies are electronic, with no zero-point energy unless they say so. The slab is Mo64, with its lowest 32 atoms held, in a cell of 1.12 nm² by 25 Å, with a dipole correction. Its k-mesh is 2×2 shifted for structures and 3×3 for energies, which are extrapolated from a Gaussian smearing of 0.2 eV. Each energy had a search for lower electronic states. rev-vdW-DF2's also tested for a magnet, and the other methods have spin only where it found one. Wavenumbers are with the slab held still, so by the reduced mass the stretch of a bond to one of its atoms is too low, by up to about half where that atom is much the lighter. Reactants and products are each at their lowest found, and apart, from runs that aren't among those timed here. Atoms count as bonded within 1.22 times the sum of their covalent radii plus 0.1 Å, and hollows of different stacking aren't told apart.", "search": "The learned potential PET-MAD began 18 scans and 40 guesses with the bonds half made, and refined the lowest, which it also tried at 24 other places. Another learned potential climbed from 32 copies of the lowest tops. DFT tried 3 of the lowest paths, and a lower one may exist. Moves between sites and conformers are taken to be faster than the step. One calculator jumped between all these structures, which is the likely cause of any warning on its trajectory's energy.", "known_errors": ["Against 15 barriers of small molecules on Ru, Rh, Ir and NiAl, derived from measurements (three are those of functionals that match molecular beams, one of them RPBE), the mean absolute error was 0.41 eV (46% of the mean size) in rev-vdW-DF2, 0.50 (55%) in r²SCAN+rVV10, 0.35 (39%) in optB88-vdW and 0.16 (18%) in RPBE. On average rev-vdW-DF2 put the 7 from the gas 0.56 eV (77%) too low, the 5 splittings on the surface 0.29 eV (31%) too low and the 3 recombinations 0.28 eV (22%) too high. In rev-vdW-DF2, 29 differences between them of over 0.2 eV (0.87 on average) were 58% off, and 86% had the right sign. So rev-vdW-DF2 missed our pass mark (0.2 eV and 25%, with differences under 50% off and 85% right in sign). RPBE met it. Trends between faces are barely tested. No measured case had a halogen, a precursor or a large ligand, or was on Mo or a silicide.", "A random 162 steps were searched again on PET-MAD alone, about three times as hard and from another seed. In rev-vdW-DF2 its top was over 0.1 eV lower (about 14% of a typical barrier) in 24, and that much higher in 11. Only 10 of the lower ones were converged saddles that lead to the products, and those were at most 0.5 eV lower.", "As a test of the program alone, VASP made r²SCAN+rVV10 single points on the same structures for 1099 steps of smaller fragments without spin. Its barriers differed from our DFT code's by a mean 0.004 eV (0.6% of their mean size), and by at most 0.03."], "outcome": "The top is a saddle that was converged on DFT's forces, with a negative curvature along its mode. DFT relaxations from its two sides gave the structures before and after it. Those could stop at 0.05 eV/Å, so either may be a shelf and no true minimum.", "top_above_the_reactants_eV": {"rev-vdW-DF2": 0.12, "r²SCAN+rVV10": 0.1, "optB88-vdW": 0.17, "RPBE": 0.35, "range": "0.25 eV, 135% of their mean size (0.07 eV without RPBE)"}, "reaction_energy_eV": {"rev-vdW-DF2": -0.65, "r²SCAN+rVV10": -0.78, "optB88-vdW": -0.57, "RPBE": -0.25, "range": "0.53 eV, 94% of their mean size (0.21 eV without RPBE)", "signs": "agree"}, "rates": {"about": "By transition-state theory, at kT/h over the highest in free energy of the top and the two sides, with no tunnelling, diffusion or count of equivalent paths. Where two fragments meet, a constant is per site, and is to be multiplied by both coverages. The adsorbate's atoms vibrate harmonically on a rigid slab, with imaginary modes and those under 50 cm⁻¹ raised to that, which understates the entropy of what is loosely bound.", "°C": [200, 300, 400], "forward": {"rev-vdW-DF2_zero_point_change_to_the_top_eV": -0.15, "rev-vdW-DF2_prefactor_over_the_top_at_300_°C_per_s": "3.0e+12", "log10_rate_constant_per_s": {"rev-vdW-DF2": [12.7, 12.7, 12.7], "r²SCAN+rVV10": [12.9, 12.9, 12.9], "optB88-vdW": [12.2, 12.3, 12.4], "RPBE": [10.3, 10.8, 11.1], "range": [2.6, 2.1, 1.8], "range_without_RPBE": [0.7, 0.6, 0.5]}}, "backward": {"rev-vdW-DF2_zero_point_change_to_the_top_eV": 0.02, "rev-vdW-DF2_prefactor_over_the_top_at_300_°C_per_s": "1.7e+13", "log10_rate_constant_per_s": {"rev-vdW-DF2": [4.6, 6.2, 7.3], "r²SCAN+rVV10": [3.5, 5.2, 6.5], "optB88-vdW": [5.0, 6.5, 7.5], "RPBE": [6.5, 7.8, 8.6], "range": [3.0, 2.6, 2.1], "range_without_RPBE": [1.5, 1.3, 1.0]}}}, "in_rev-vdW-DF2": {"apart": {"(EtCp)*": "C to 1 Mo; C to 2 Mo (×4)", "cyclo[C(CHCH3)CHCHCHCH]*": "C to 2 Mo (×4); C to 1 Mo (×2)", "H*": "H to 3 Mo"}, "along_the_path": {"before": {"eV_against_the_top_on_the_structures_mesh": -0.08, "parting_C5–H6_Å": 1.2, "bonded": "C to 1 Mo (×4); H to 1 Mo; C to 2 Mo (×2)"}, "top": {"eV_against_the_top_on_the_structures_mesh": 0.0, "parting_C5–H6_Å": 1.47, "bonded": "C to 1 Mo (×4); H to 1 Mo; C to 2 Mo (×2)"}, "after": {"eV_against_the_top_on_the_structures_mesh": -0.37, "parting_C5–H6_Å": 2.29, "bonded": "C to 1 Mo (×4); H to 3 Mo; C to 2 Mo (×2)"}}, "at_the_top": {"bonds_to_the_slab_Å": {"C5–Mo(s)": [2.49], "H6–Mo(s)": [1.84], "C8–Mo(s)": [2.45], "C9–Mo(s)": [2.24], "C11–Mo(s)": [2.43, 2.47], "C13–Mo(s)": [2.42, 2.48], "C15–Mo(s)": [2.25]}, "own_bonds_Å": {"C1–C5": 1.52, "C5–C8": 1.44, "C8–C9": 1.47, "C9–C11": 1.46, "C11–C13": 1.49, "C8–C15": 1.46, "C13–C15": 1.47}, "bader_charge_e": -1.06, "bader_charges_e": {"C1": 0.03, "C5": -0.08, "C8": -0.13, "C9": -0.2, "C11": -0.26, "C13": -0.26, "C15": -0.2}, "work_function_eV": {"clean": 4.84, "with_it": 3.97}, "d_band_centre_of_the_bonded_atoms_when_clean_eV": -0.21, "largest_move_of_a_slab_atom_Å": 0.13, "wavenumbers_cm-1": "812i 67 103 132 155 210 233 255 267 323 376 435 538 562 583 636 669 705 719 768 865 870 907 949 958 1013 1016 1046 1085 1161 1189 1232 1265 1274 1328 1356 1392 1427 1435 1630 2920 2983 2991 3001 3057 3065 3073 3084", "structure_Å": "C1 0.00 0.00 3.36; H2 0.28 -0.22 4.40; H3 0.78 0.63 2.91; H4 -0.93 0.59 3.36; C5 -0.18 -1.30 2.59; H6 -0.96 -0.74 1.47; H7 -1.02 -1.90 2.96; C8 0.98 -2.09 2.30; C9 0.98 -3.56 2.24; H10 0.24 -4.15 2.79; C11 2.37 -4.00 2.12; H12 2.71 -4.92 2.58; C13 3.23 -2.79 2.12; H14 4.22 -2.80 2.59; C15 2.37 -1.61 2.26; H16 2.69 -0.73 2.80; Mo(s) 0.07 -1.45 0.12; Mo(s) 1.00 -4.07 0.06; Mo(s) 3.73 -4.03 0.10; Mo(s) 2.85 -1.45 0.07"}}, "run_times": ["a search for a fragment's poses with the learned potential PET-MAD (80 atoms): 441 s on 16 vCPUs (AMD EPYC).", "a search for a step's saddles with the learned potential PET-MAD (80 atoms): 1,075 s on 16 vCPUs (Intel Xeon).", "rev-vdW-DF2 search for a saddle and its ends in our DFT code, with the learned potential PET-MAD choosing the steps, 2 runs (80 atoms): 378 to 772 s each on 16 vCPUs (AMD EPYC).", "rev-vdW-DF2 relaxation of a slab in our DFT code (64 atoms): 29 s on 16 vCPUs (AMD EPYC).", "rev-vdW-DF2 single point on a slab in our DFT code, with a search for lower electronic states, 3 runs (64 to 80 atoms): 20 to 937 s each on 16 vCPUs (AMD EPYC, Intel Xeon).", "r²SCAN+rVV10 single point on a slab in our DFT code, with a search for lower electronic states, 2 runs (64 to 80 atoms): 166 to 330 s each on 16 vCPUs (AMD EPYC, Intel Xeon).", "optB88-vdW single point on a slab in our DFT code, with a search for lower electronic states, 2 runs (64 to 80 atoms): 41 to 93 s each on 16 vCPUs (AMD EPYC, Intel Xeon).", "RPBE single point on a slab in our DFT code, with a search for lower electronic states, 2 runs (64 to 80 atoms): 45 to 129 s each on 16 vCPUs (AMD EPYC, Intel Xeon).", "searches for saddles and their ends with a learned potential, and not DFT (80 atoms): 15 s on one shared H100.", "rev-vdW-DF2 force constants of an adsorbate by finite differences in our DFT code, 3 runs (80 atoms): 851 to 1,063 s each on 16 vCPUs (AMD EPYC, Intel Xeon)."]}